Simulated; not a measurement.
{"formula": "CsAgMnCl6", "space_group": "P312", "property": "Bader charges", "method": {"name": "r²SCAN+U+rVV10 (U = 1.7 eV on Mn), with Bader's analysis of the density", "program": "our DFT code", "known_error": "In our tests on over 100 crystals, our DFT code's and VASP's mean charges of an element differed by 0.01 e in the median, and by about 0.3 e at most, in perchlorates, where our DFT code's match a calculation with all the electrons."}, "notes": ["A Bader charge is not an oxidation state: in a salt it's usually smaller, and in an alloy it also counts how the atoms share the space.", "Our own script averages the atoms' charges, and gives any maximum of the density on a bond between two like atoms of a non-metal or metalloid to those atoms.", "The remaining notes are on the crystal's structure and ground state.", "r²SCAN+U+rVV10 can choose the wrong magnetic order, or give one to a crystal that really has none."], "caution": "The crystal's structure or ground state is in some doubt; see the notes after the results.", "values": {"mean_charges_e": {"Cs": 0.9, "Ag": 0.94, "Mn": 1.52, "Cl": -0.56}, "mean_basin_volumes_Å3": {"Cs": 39.0, "Ag": 15.3, "Mn": 10.4, "Cl": 31.4}}, "structure": {"cell": {"a": 6.504, "c": 7.686}, "sites": [["Cs", "1a", 0, 0, 0], ["Ag", "1d", "1/3", "2/3", 0.5], ["Mn", "1f", "2/3", "1/3", 0.5], ["Cl", "6l", 0.3774, 0.0061, 0.6864]], "relaxed_in": "r²SCAN+U+rVV10 (U = 1.7 eV on Mn)", "starting_structure": "a calculated one from the Alexandria database"}, "ground_state": {"method": "r²SCAN+U+rVV10", "program": "our DFT code", "energy_above_hull_meV_per_atom": 109, "magnetic_order": "ferrimagnetic", "kind_of_order_is_decided_in_this_method": false}, "notes_on_the_results": {"notes": ["The basins leave out 10% of the cell, where the density is under 0.001 electrons per bohr³.", "The remaining notes are on the crystal's structure and ground state.", "The magnetic order is undecided, since the lowest states are too close to rank with confidence.", "The crystal has moments on Ag, which has no U, and in our tests on such compounds so narrow a gap in r²SCAN+U+rVV10 was typically a seventh of HSE06's."]}, "run_times": {"this_property": ["Our DFT code, r²SCAN+U+rVV10 single point with Bader charges (9 atoms, 8×8×8 k-mesh, spin-polarised): 84 s on 16 vCPUs (Intel Xeon)."]}}